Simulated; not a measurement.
{"material": "amorphous SiO₂/largely crystalline HfO₂ with an oxide layer of 75% Ti and 25% W", "family": "dipole layers between amorphous silica and largely crystalline hafnia", "design": {"dopant": "W", "codopant": "Ti", "share": 75}, "added_cations_1e14_per_cm2": {"Ti": 5.44, "W": 1.81}, "method": "Learned potentials made this structure. NEP89 quenched the two films, and PET-MAD relaxed them, and then, with every mass set to 25 u, melted the middle of the stack at 5000 K, held it at 3200 K for 4.5 ps, cooled it to 1400 K in 9 ps and then to 100 K, and relaxed it. r²SCAN at 500 eV (PAW, Γ point, dipole correction) then relaxed it for up to 12 steps, towards 0.12 eV/Å. Atoms tagged 0 stayed where the potentials put them, and those tagged 2 moved as one body. The undoped stacks' and crystalline oxides' values were calculated beforehand in the DFT code, with the same PAW files. A threshold shift is the vacuum step of a blank, which is the same stack with a layer of HfO₂, less this stack's.", "check_against_measurements": "This method missed its check: for six elements, differences between mean shifts were 0.32 V off, where 0.25 was allowed and predicting no change gives 0.44. That supports a large change's direction, and not its size. The other quantities are unchecked. Measured with Ti alone, in other stacks: about +0.25 V for 1 nm of its oxide (Maeng et al., Applied Physics Letters 96, 082905, 2010). No measured shift was compared for W.", "limits": "There is no silicon channel, gate metal or fixed charge, and the layer was put at the interface by hand. The potentials have no explicit long-range electrostatics. PET-MAD's energies favour large dipoles more than r²SCAN's do, so it probably exaggerates differences between layers. The slab's free faces can set its gap. The melt's height is fixed by an assumed volume for each oxide, which the added thickness mostly repeats.", "note": "This is one small glass. Its step scatters from glass to glass by 0.6 to 1.2 V, depending on the layer, so only the mean of many is a prediction. A state's shares are as the DFT code divides it among the atoms, and another division would give other shares.", "zero_of_the_shifts": "The blank only adds HfO₂ to HfO₂, which should shift nothing, yet its vacuum step lies 0.26 ± 0.05 V from that of the stack with no layer, for an unknown cause. So the zero of these shifts is unsure by about that much, and those from the blank were mostly more negative than the measured ones. This layer's mean shift is negative from the blank and positive from the stack with no layer, so the calculation doesn't show which way it moves a threshold.", "threshold_shift_of_all_cells_V": {"mean": -0.244, "standard_error": 0.078, "cells": 125, "mean_from_the_stack_with_no_layer": 0.011}, "r2SCAN": {"vacuum_step_hafnia_less_silica_eV": -2.026, "slab_gap_eV": 3.346, "highest_filled_state_shares": {"Si": 0.01, "O": 0.96, "Hf": 0.01, "Ti": 0.01, "W": 0.01}, "lowest_empty_state_shares": {"Si": 0.01, "O": 0.23, "Hf": 0.02, "Ti": 0.74, "W": 0.01}, "threshold_shift_V": 0.622, "largest_force_left_eV_per_angstrom": 0.06, "dopants": {"Ti": {"effective_coordination_number": 4.37, "oxygen_bond_angstrom": 1.872, "share_of_its_oxygens_on_Si": 0.26, "share_of_its_oxygens_on_Hf": 0.52}, "W": {"effective_coordination_number": 3.96, "oxygen_bond_angstrom": 1.792, "share_of_its_oxygens_on_Si": 0.0, "share_of_its_oxygens_on_Hf": 0.5}}, "Si_O_Si_bridges": 44, "oxygens_on_one_Si": 8, "O_O_bonds": 0}, "structure_from_the_learned_potentials": {"cell_angstrom": [10.5, 10.5, 29.0], "elements": "Si O Si O O Si Si O Si O O O O Si O Si O O O O Si O Si O O Si Si Si O O O O Si O O Si O O O Si O O O Si O Si O O O O O O O Si Si O O O O O O O Si Si Si O Si O O Si O O O Hf O O O Hf Hf O Hf O O O O O O O O O O Hf O O O Hf O O O Hf O O O O O Hf O O O Hf O Hf O Hf Hf O Hf O O O O O Hf Hf O Hf Hf O O O Hf O Hf Hf O O Hf O O O Hf O Hf Hf O O O Ti Ti O O O Ti W Ti O O Ti O O O O O W O O O Ti O O", "tags": "00001100011011111111101000011110101011010100110101001100111000000000110012211121221212212221111111212211222122122122121112221111221221122122211111111111111111111111111111", "positions_angstrom": [[4.75, 7.036, 8.516], [2.42, 5.132, 5.77], [0.911, 1.338, 6.035], [9.968, 1.146, 5.266], [7.329, 0.489, 12.245], [7.446, 5.764, 9.187], [4.015, 5.354, 6.148], [6.361, 6.863, 8.726], [9.177, 10.267, 5.699], [10.197, 8.201, 9.623], [4.784, 1.336, 11.527], [8.077, 5.046, 7.869], [3.144, 3.364, 13.523], [3.692, 0.527, 10.598], [6.693, 4.694, 10.139], [8.521, 9.932, 12.531], [2.341, 4.194, 10.569], [2.044, 8.433, 14.18], [3.915, 9.482, 11.065], [2.18, 8.648, 9.362], [1.449, 4.684, 9.259], [4.184, 5.686, 7.757], [3.115, 8.169, 10.61], [8.884, 2.545, 7.981], [4.571, 6.675, 5.36], [6.017, 2.934, 6.123], [1.333, 4.062, 6.364], [6.401, 1.472, 11.384], [8.146, 9.35, 14.032], [8.322, 8.744, 11.436], [2.044, 0.749, 10.763], [9.097, 10.41, 7.339], [0.949, 3.954, 11.483], [2.568, 8.235, 5.379], [4.35, 0.793, 9.1], [8.727, 3.839, 7.008], [10.052, 0.055, 12.231], [6.826, 1.266, 9.797], [7.56, 3.459, 5.918], [9.332, 7.626, 10.865], [10.188, 4.301, 6.37], [6.773, 2.928, 11.98], [1.618, 2.688, 5.529], [0.97, 7.788, 8.732], [1.396, 6.236, 8.84], [0.432, 0.976, 11.151], [4.386, 8.223, 7.456], [0.47, 2.456, 11.836], [6.209, 0.022, 7.375], [9.987, 0.892, 9.801], [0.701, 8.116, 7.197], [10.209, 9.089, 5.178], [0.056, 4.406, 10.138], [4.109, 4.618, 13.411], [6.171, 10.5, 5.745], [0.667, 1.459, 7.635], [8.507, 6.427, 10.192], [4.905, 4.853, 12.048], [4.172, 7.122, 9.99], [5.818, 1.536, 5.283], [7.659, 10.104, 5.169], [1.819, 3.884, 7.885], [4.148, 8.184, 5.833], [5.887, 1.155, 8.484], [1.2, 8.951, 5.893], [4.926, 4.071, 5.73], [9.696, 1.158, 8.225], [5.078, 9.391, 5.244], [7.316, 5.332, 12.831], [6.458, 4.479, 11.707], [1.77, 10.483, 5.905], [5.759, 2.565, 7.694], [1.284, 9.364, 18.302], [4.323, 2.463, 23.407], [0.323, 9.467, 21.818], [6.786, 4.136, 20.099], [1.393, 2.728, 18.044], [5.532, 9.281, 19.621], [6.989, 7.713, 22.304], [8.884, 1.739, 15.694], [4.326, 5.962, 23.406], [3.18, 0.714, 23.829], [9.483, 0.827, 20.076], [5.622, 7.712, 23.776], [5.059, 9.127, 14.676], [0.325, 5.965, 21.818], [5.574, 9.466, 21.82], [6.491, 8.734, 17.84], [0.37, 4.213, 23.773], [8.099, 2.463, 22.015], [8.102, 5.964, 22.013], [2.857, 4.188, 18.418], [4.25, 7.534, 19.751], [7.008, 5.957, 18.294], [3.319, 7.74, 16.61], [5.447, 5.914, 19.672], [1.211, 2.335, 14.886], [1.537, 0.831, 20.054], [8.43, 4.214, 23.826], [0.284, 5.988, 19.689], [5.571, 2.465, 21.82], [3.182, 7.714, 23.828], [1.814, 6.041, 18.353], [1.388, 7.711, 20.235], [0.32, 2.462, 21.816], [9.575, 2.462, 23.403], [3.179, 4.214, 23.831], [3.217, 5.874, 14.025], [5.621, 4.212, 23.776], [9.578, 9.462, 23.407], [6.249, 0.666, 20.042], [9.574, 5.962, 23.403], [0.373, 0.714, 23.775], [8.155, 4.268, 18.52], [1.738, 4.214, 22.302], [2.852, 9.464, 22.016], [2.389, 0.717, 18.058], [5.574, 5.963, 21.819], [4.49, 5.48, 17.843], [6.779, 7.676, 20.175], [8.668, 10.393, 17.881], [8.432, 0.715, 23.831], [4.325, 9.464, 23.405], [6.988, 0.714, 22.305], [8.42, 7.69, 16.471], [6.917, 8.859, 15.53], [4.103, 6.088, 15.961], [3.876, 2.206, 18.47], [2.849, 2.464, 22.018], [2.852, 5.962, 22.016], [5.449, 2.513, 19.667], [5.622, 0.715, 23.778], [1.738, 0.713, 22.301], [2.688, 7.963, 18.519], [2.832, 4.439, 16.227], [8.1, 9.464, 22.022], [1.74, 7.714, 22.302], [3.788, 9.827, 18.817], [8.431, 7.711, 23.83], [0.372, 7.715, 23.774], [6.987, 4.214, 22.302], [9.464, 4.258, 19.999], [10.433, 9.634, 19.767], [0.09, 2.453, 19.735], [2.338, 7.39, 11.771], [6.066, 6.868, 15.327], [3.162, 0.341, 13.534], [6.867, 5.385, 14.595], [9.757, 5.842, 16.046], [8.124, 4.897, 15.774], [6.639, 0.336, 16.191], [9.317, 2.64, 17.975], [0.149, 2.284, 16.399], [7.892, 1.238, 17.098], [1.772, 3.973, 14.659], [0.658, 0.725, 16.921], [0.966, 4.83, 12.882], [1.228, 6.932, 13.168], [0.221, 6.657, 14.818], [0.209, 4.314, 15.976], [3.11, 0.092, 16.252], [5.263, 4.503, 14.653], [9.56, 5.789, 17.982], [3.301, 9.643, 14.722], [10.262, 7.216, 12.14], [6.812, 2.572, 18.01], [1.5, 4.23, 20.135], [7.939, 7.583, 18.248], [9.386, 7.907, 19.43], [4.245, 4.241, 19.974]]}, "structure_after_r2SCAN": {"cell_angstrom": [10.5, 10.5, 29.0], "elements": "Si O Si O O Si Si O Si O O O O Si O Si O O O O Si O Si O O Si Si Si O O O O Si O O Si O O O Si O O O Si O Si O O O O O O O Si Si O O O O O O O Si Si Si O Si O O Si O O O Hf O O O Hf Hf O Hf O O O O O O O O O O Hf O O O Hf O O O Hf O O O O O Hf O O O Hf O Hf O Hf Hf O Hf O O O O O Hf Hf O Hf Hf O O O Hf O Hf Hf O O Hf O O O Hf O Hf Hf O O O Ti Ti O O O Ti W Ti O O Ti O O O O O W O O O Ti O O", "tags": "00001100011011111111101000011110101011010100110101001100111000000000110012211121221212212221111111212211222122122122121112221111221221122122211111111111111111111111111111", "positions_angstrom": [[4.75, 7.036, 8.516], [2.42, 5.132, 5.77], [0.911, 1.338, 6.035], [9.968, 1.146, 5.266], [7.391, 0.513, 12.224], [7.435, 5.752, 9.156], [4.015, 5.354, 6.148], [6.361, 6.863, 8.726], [9.177, 10.267, 5.699], [10.199, 8.177, 9.621], [4.82, 1.299, 11.52], [8.077, 5.046, 7.869], [3.031, 3.304, 13.206], [3.702, 0.52, 10.592], [6.704, 4.611, 10.025], [8.548, 9.912, 12.455], [2.302, 4.183, 10.544], [1.959, 8.429, 13.957], [3.893, 9.466, 11.061], [2.183, 8.682, 9.303], [1.441, 4.693, 9.229], [4.184, 5.686, 7.757], [3.092, 8.177, 10.551], [8.884, 2.545, 7.981], [4.571, 6.675, 5.36], [6.017, 2.934, 6.123], [1.333, 4.062, 6.364], [6.43, 1.454, 11.359], [8.16, 9.273, 13.916], [8.288, 8.772, 11.326], [2.052, 0.753, 10.717], [9.097, 10.41, 7.339], [0.884, 3.912, 11.394], [2.568, 8.235, 5.379], [4.362, 0.786, 9.103], [8.727, 3.839, 7.008], [10.098, -0.011, 12.194], [6.848, 1.255, 9.78], [7.56, 3.459, 5.918], [9.285, 7.617, 10.823], [10.188, 4.301, 6.37], [6.779, 2.918, 11.954], [1.618, 2.688, 5.529], [0.97, 7.788, 8.732], [1.416, 6.246, 8.838], [0.443, 0.935, 11.111], [4.386, 8.223, 7.456], [0.423, 2.423, 11.775], [6.209, 0.022, 7.375], [9.976, 0.851, 9.789], [0.701, 8.116, 7.197], [10.209, 9.089, 5.178], [0.022, 4.385, 10.05], [4.015, 4.541, 13.131], [6.171, 10.5, 5.745], [0.667, 1.459, 7.635], [8.482, 6.396, 10.18], [4.859, 4.782, 11.806], [4.17, 7.131, 9.985], [5.818, 1.536, 5.283], [7.659, 10.104, 5.169], [1.819, 3.884, 7.885], [4.148, 8.184, 5.833], [5.887, 1.155, 8.484], [1.2, 8.951, 5.893], [4.926, 4.071, 5.73], [9.696, 1.158, 8.225], [5.078, 9.391, 5.244], [7.252, 5.338, 12.687], [6.43, 4.434, 11.578], [1.77, 10.483, 5.905], [5.759, 2.565, 7.694], [1.252, 9.217, 17.937], [4.252, 2.334, 23.02], [0.252, 9.337, 21.432], [6.722, 4.012, 19.714], [1.302, 2.617, 17.682], [5.467, 9.177, 19.247], [6.918, 7.584, 21.917], [8.792, 1.579, 15.291], [4.254, 5.832, 23.019], [3.109, 0.584, 23.442], [9.408, 0.678, 19.659], [5.551, 7.582, 23.39], [5.003, 9.016, 14.3], [0.254, 5.836, 21.432], [5.502, 9.336, 21.433], [6.41, 8.622, 17.454], [0.299, 4.084, 23.386], [8.028, 2.334, 21.628], [8.03, 5.834, 21.626], [2.786, 4.049, 18.086], [4.207, 7.423, 19.403], [6.947, 5.845, 17.94], [3.29, 7.686, 16.27], [5.386, 5.789, 19.302], [1.244, 2.141, 14.666], [1.456, 0.69, 19.698], [8.358, 4.084, 23.44], [0.232, 5.856, 19.315], [5.499, 2.335, 21.433], [3.11, 7.585, 23.441], [1.759, 5.918, 17.993], [1.323, 7.583, 19.862], [0.249, 2.333, 21.429], [9.504, 2.333, 23.016], [3.108, 4.085, 23.444], [3.166, 5.833, 13.724], [5.55, 4.083, 23.389], [9.506, 9.333, 23.02], [6.189, 0.552, 19.668], [9.503, 5.833, 23.017], [0.302, 0.585, 23.389], [8.072, 4.138, 18.112], [1.667, 4.084, 21.916], [2.78, 9.335, 21.63], [2.313, 0.602, 17.728], [5.502, 5.833, 21.432], [4.414, 5.371, 17.504], [6.726, 7.57, 19.79], [8.492, 10.26, 17.458], [8.36, 0.586, 23.444], [4.254, 9.334, 23.018], [6.917, 0.584, 21.918], [8.32, 7.486, 16.123], [6.802, 8.754, 15.269], [4.018, 6.014, 15.648], [3.784, 2.092, 18.137], [2.777, 2.335, 21.631], [2.781, 5.833, 21.63], [5.383, 2.398, 19.289], [5.55, 0.586, 23.391], [1.666, 0.583, 21.914], [2.646, 7.837, 18.175], [2.736, 4.345, 15.912], [8.029, 9.334, 21.636], [1.669, 7.584, 21.915], [3.723, 9.718, 18.485], [8.36, 7.581, 23.443], [0.301, 7.585, 23.388], [6.916, 4.084, 21.915], [9.396, 4.117, 19.598], [10.391, 9.502, 19.383], [-0.014, 2.319, 19.343], [2.232, 7.356, 11.618], [5.95, 6.755, 15.09], [3.094, 0.335, 13.288], [6.766, 5.253, 14.426], [9.686, 5.71, 15.757], [8.0, 4.697, 15.611], [6.46, 0.271, 15.811], [9.197, 2.484, 17.594], [0.032, 2.101, 16.041], [7.758, 1.13, 16.69], [1.684, 3.824, 14.423], [0.501, 0.578, 16.706], [0.85, 4.795, 12.778], [1.186, 6.885, 13.046], [0.32, 6.602, 14.764], [0.062, 4.128, 15.595], [3.081, 0.021, 15.961], [5.155, 4.382, 14.39], [9.518, 5.659, 17.636], [3.269, 9.597, 14.426], [10.159, 7.188, 12.127], [6.694, 2.486, 17.617], [1.437, 4.103, 19.764], [7.87, 7.465, 17.906], [9.335, 7.781, 19.055], [4.183, 4.123, 19.626]]}, "run_times": ["melt and quench of 2 cells with the learned potential PET-MAD, 64 runs (170 atoms): 3,708 to 6,446 s each on 4 vCPUs (AMD EPYC).", "r²SCAN relaxation, 128 runs (170 atoms): 111 to 1,023 s each on 16 vCPUs (AMD EPYC, Intel Xeon).", "HSE06 single point, 4 runs (170 atoms): 633 to 946 s each on 16 vCPUs (AMD EPYC, Intel Xeon)."]}